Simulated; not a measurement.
{"formula": "MgZrPd2Ag2In2", "space_group": "P-4m2", "property": "orbital make-up of the electronic states", "method": {"name": "r²SCAN, with Löwdin's projections of the states", "program": "our DFT code", "known_error": "In our tests on 61 crystals, our DFT code and VASP agreed within 0.05 eV on a centre and 1 point on a share nine times in ten, but another choice of orbitals often changes a share by 10 to 60% of itself, and typically moves a centre by 0.1 eV, or by 0.3 for an early metal's d and 0.7 for a metal's p."}, "notes": ["Our DFT code projects the states on free atoms' orbitals, made orthogonal by Löwdin's method, and our own script averages over energy, so counts and shares are approximate.", "A shell's centre is the mean energy of the middle 80% of its filled states, over all its element's atoms, and its marks are the means around their 10% and 90% points. Its count includes its share of the bonds, so a formally empty shell has one too.", "Energies are from the Fermi level, and states are counted down to −12 eV, or −17 for Zr 4d, In 5s and In 5p. A shell may have gaps between its marks, so its centre is a mean and needn't be a level. Weight in a distant band can pull a mark far out, and the centre too.", "Densities of states are of both spins, and are converged to about 5%, except beside narrow peaks and in dips. Those at the Fermi level are averaged over about 0.1 eV, so beside a steep edge they take in its tail.", "The rest of the states lies in shells that aren't named, such as most elements' outer s, or in no orbital, as between the atoms. Most metals' empty p shells aren't projected on, so their neighbours' counts and shares take in part of that weight.", "These states are calculated without spin–orbit coupling, which would split In 5p."], "values": {"filled_shells": {"Zr 4d": {"electrons_per_atom": 3.0, "centre_eV": -2.42, "lower_mark_eV": -5.9, "upper_mark_eV": -0.3}, "Pd 4d": {"electrons_per_atom": 9.4, "centre_eV": -3.3, "lower_mark_eV": -4.5, "upper_mark_eV": -2.1}, "Ag 4d": {"electrons_per_atom": 9.8, "centre_eV": -5.56, "lower_mark_eV": -6.1, "upper_mark_eV": -4.4}, "In 5s": {"electrons_per_atom": 1.3, "centre_eV": -6.29, "lower_mark_eV": -8.1, "upper_mark_eV": -1.8}, "In 5p": {"electrons_per_atom": 2.8, "centre_eV": -2.92, "lower_mark_eV": -6.0, "upper_mark_eV": -0.5}}, "states_at_the_fermi_level_per_eV_per_atom": 0.33, "mean_states_per_eV_per_atom_in_ranges_from_the_fermi_level": {"−1.5 to 0 eV": 0.46, "−0.3 to 0 eV": 0.35, "0 to 0.3 eV": 0.33, "0 to 1.5 eV": 0.31}, "shares_at_the_fermi_level_percent": {"Zr 4d": 37, "In 5p": 30, "Pd 4d": 14, "Ag 4d": 4, "In 5s": 2, "the rest": 13}, "states_at_the_fermi_level_per_eV_per_atom_of_its_element": {"Zr 4d": 0.97, "Pd 4d": 0.18, "Ag 4d": 0.055, "In 5s": 0.03, "In 5p": 0.39}}, "structure": {"cell": {"a": 4.722, "c": 6.525}, "sites": [["Mg", "1a", 0, 0, 0], ["Zr", "1c", 0.5, 0.5, 0.5], ["Pd", "2g", 0, 0.5, 0.2648], ["Ag", "2g", 0, 0.5, 0.7627], ["In", "1b", 0.5, 0.5, 0], ["In", "1d", 0, 0, 0.5]], "relaxed_in": "r²SCAN", "starting_structure": "a calculated one from the Open Quantum Materials Database"}, "ground_state": {"method": "r²SCAN", "program": "our DFT code", "energy_above_hull_meV_per_atom": 44, "magnetic_order": "none"}, "notes_on_the_results": {"notes": ["Within 1.5 eV of the Fermi level the density of states, per eV and atom and averaged over about 0.1 eV, is highest (0.54) at −0.65 eV. Within 1.5 eV of the Fermi level it is lowest (0.26) at +1.05 eV."]}, "run_times": {"this_property": ["Our DFT code, r²SCAN single point with density of states (8 atoms, 384 k-points, 1,960-point k-mesh for the density of states): 30 s on 16 vCPUs (AMD EPYC)."]}}